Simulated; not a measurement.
{"film": "amorphous InGaZnO₄ of low density (5.53 g/cm³)", "defect": "one added H", "method": "Plane-wave PAW DFT in VASP 6.6.1, with the potentials In_d, Ga_d_GW, Zn, O and H, at 450 eV, in a periodic amorphous cell of about 72 metal atoms, made self-consistent at the one k-point (¼, ¼, ¼). Each run begins with a rough one in PBEsol, which in a charged cell gives a BRMIX warning, as it starts from neutral atoms. Every run is a single point at a structure that r²SCAN relaxed in our DFT code, in a cell that a learned potential had quenched. A defect's structure is a minimum from a search about one site. It needn't be the lowest there, nor its charge the stable one. The cell has one defect for about 100 O, and a uniform background cancels any charge. Its O are matched to the perfect film's by the least movement, which also names any vacant site, and a distance from the defect is from the nearest of that site and its H. r²SCAN and LAK are meta-GGAs, and HSE06 is a screened hybrid. A quadrupole coupling, as NMR sees it, is C_Q = eQV_zz/h, where V_zz is the largest principal value in size of the electric field gradient at the nucleus, with the atoms at rest and no spin. η is that tensor's asymmetry, from 0 to 1, and near 1 the sign of C_Q means little. Q is 2.85783 for ²H, −25.58 for ¹⁷O, 772 for ¹¹⁵In, 107 for ⁷¹Ga and 122 for ⁶⁷Zn, in mb (Pyykkö, Mol. Phys. 116, 1328, 2018), the last good to 8%. The cores are frozen, so their polarisation is left out. The atoms described are any H, any hydroxyl's O, the nearest metal to any H on metal and, where electrons are trapped, the nearby metal or pair of metals whose spheres gain most s electrons in r²SCAN. Beside an H, those must also match the metals that hold the electrons in our DFT code. If that leaves no O or no metal, the most changed one is added, which is that within 4 Å whose 1s level the defect moves most, up or down. In, Ga and Zn count as bonded to O within 2.65, 2.35 and 2.5 Å, and to H within 2.45, 2.2 and 2.25, and H to O within 1.3.", "film's_making": "The film is modelled by 8 cubic, periodic and stoichiometric cells of 168 atoms, with no surface and no hydrogen of their own. A learned potential cooled each from a melt, at 10 K/ps from 1,900 to 700 K, in a swollen box that it then released, which left it less dense, with wider voids. r²SCAN relaxed the cells to zero pressure, though a cube keeps a shear stress of about 1 GPa, and aged them: it put a vacancy (neutral, and +2) or a proton at each O, or a hydride beside each metal atom, relaxed, undid that and relaxed again, and kept any form that was over 0.04 eV lower with no O–O or metal–metal bond. A wider search can still find lower ones. A sputtered or ALD film isn't made so, and its structure may differ.", "known_errors": "Against PySCF's r²SCAN with all electrons in 11 small molecules, the gradients at In, Ga and Zn were on average 10 to 12% too small with the usual potentials, and 2 to 4% with semicore ones, which free the next s and p shells. With either they were about 4% too small at O, and 3% too large at H. In four cells of amorphous InGaZnO₄, semicore potentials raised In's by 10%, Ga's by 9% and Zn's by 4%. No value here is corrected for that. In five defects' cells with the usual potentials, a cutoff of 600 eV or four k-points moved an element's in r²SCAN by under 1% on average. No larger cell was tried, and no second code has repeated a film.", "lab_check": "Against seven measured couplings of Zn, Ga and O in crystalline oxides and hydroxides, r²SCAN's median miss was 20%, which misses our bar of 15%, LAK's 20% and HSE06's 18%. r²SCAN's were 20 to 26% too small at three Ga, 43% at the one Zn, and up to 17% too large at three O. With semicore potentials, which we tried afterwards, its median miss was 18%. We found none at In or H, or in a film.", "series": "Quadrupole couplings: added H atoms in amorphous InGaZnO₄ of low density (5.53 g/cm³)", "cell": {"name": "cell 7, site 152", "atoms_with_no_defect": "In24 Ga24 Zn24 O96", "side_Å": 13.14, "film's_density_g/cm³": 5.53}, "charge": "−1", "hydrogen_is": "a hydroxyl", "atoms_within_4_Å_of_the_defect_or_described_below,_by_their_numbers_in_this_cell,_xyz_in_Å": "H 168: 0.00 0.00 0.00; O 158: -0.89 0.10 0.39; O 145: 1.96 -0.39 -0.21; Zn 66: -0.68 -0.27 2.27; Zn 55: -2.31 -1.09 -0.28; O 152: -0.79 -2.59 -0.56; In 12: 1.27 -2.26 -1.15; O 144: 1.20 -0.34 2.73; Zn 56: 0.12 2.87 1.50; O 107: 1.20 -1.08 -2.86; In 2: 2.96 1.41 -0.46; O 113: -0.69 1.31 -2.97; In 10: 2.72 -1.27 1.51; O 129: 1.79 2.95 0.38; O 104: -0.71 -2.23 2.68; Ga 42: -0.33 -0.31 -3.58; O 142: 1.68 -3.10 0.81; Zn 50: -0.22 -3.46 1.15; O 98: -3.39 0.09 -1.45; O 119: -3.24 1.14 1.34; Ga 41: -1.98 2.06 2.40; O 86: -1.71 -1.54 -3.23", "about_this_form": ["Its H is bonded as at charge +1, and metals nearby trap the two further electrons. Except in Ga-rich films with no In, such forms nearly always lie over their site's form at +1 in HSE06, even with the Fermi level at the conduction edge."], "nuclei": [{"nucleus": "²H of atom 168", "is": "a hydroxyl's H", "neighbours_(and_how_many_O_each_metal_has)": "nearest O at 0.973 and 2.01 Å; its O has Zn at 1.93 Å (4 O), Zn at 1.98 Å (5 O)", "C_Q_MHz": {"r²SCAN": 0.272, "LAK": 0.272, "HSE06": 0.273}, "η": {"r²SCAN": 0.04, "LAK": 0.04, "HSE06": 0.04}}, {"nucleus": "¹⁷O of atom 158", "is": "a hydroxyl's O", "neighbours_(and_how_many_O_each_metal_has)": "Zn at 1.93 Å (4 O), Zn at 1.98 Å (5 O); H at 0.973 Å", "from_the_defect_Å": 0.97, "in_the_perfect_film": "Ga at 1.84 Å (4 O), Zn at 1.85 Å (4 O), Zn at 1.96 Å (4 O)", "moved_from_there_Å": 1.76, "in_the_perfect_film_in_r²SCAN": {"C_Q_MHz": 4.61, "η": 0.18}, "C_Q_MHz": {"r²SCAN": -6.17, "LAK": -6.36, "HSE06": -6.29}, "η": {"r²SCAN": 0.68, "LAK": 0.61, "HSE06": 0.68}}, {"nucleus": "⁷¹Ga of atom 41", "is": "a metal with a share of the trapped electrons", "neighbours": "O at 1.89, 1.90 and 1.93 Å; nearest metal Zn at 2.42 Å", "from_the_defect_Å": 3.73, "in_the_perfect_film": "O at 1.83, 1.84, 1.84 and 1.88 Å; nearest metal Zn at 2.63 Å", "moved_from_there_Å": 0.37, "s_electrons_gained_in_r²SCAN": 0.12, "in_the_perfect_film_in_r²SCAN": {"C_Q_MHz": 17.8, "η": 0.69}, "C_Q_MHz": {"r²SCAN": -22.4, "LAK": -23.8, "HSE06": -24.0}, "η": {"r²SCAN": 0.2, "LAK": 0.19, "HSE06": 0.2}}, {"nucleus": "⁶⁷Zn of atom 56", "is": "a metal with a share of the trapped electrons", "neighbours": "O at 2.01, 2.05 and 2.14 Å; nearest metal Ga at 2.42 Å", "from_the_defect_Å": 3.24, "in_the_perfect_film": "O at 1.85, 1.97, 2.02 and 2.06 Å; nearest metal In at 3.09 Å", "moved_from_there_Å": 0.35, "s_electrons_gained_in_r²SCAN": 0.08, "in_the_perfect_film_in_r²SCAN": {"C_Q_MHz": -26.0, "η": 0.61}, "C_Q_MHz": {"r²SCAN": -26.7, "LAK": -27.7, "HSE06": -28.8}, "η": {"r²SCAN": 0.92, "LAK": 0.9, "HSE06": 0.85}}], "other_atoms_within_4_Å": {"columns": "the atom (and its neighbours), its distance from the defect in Å, C_Q in MHz in the perfect film in r²SCAN, the same here in r²SCAN, LAK and HSE06, and η here in r²SCAN", "rows": ["O 145 (In3) 2.01 4.48 4.55 4.24 4.78 0.86", "Zn 66 (4 O) 2.39 21.9 12.4 12.5 12.9 0.73", "Zn 55 (5 O) 2.57 14.9 16.7 17.0 16.9 0.72", "O 152 (InGaZn2) 2.77 -1.65 -2.04 -1.89 2.12 0.94", "In 12 (6 O) 2.84 245 162 160 170 0.93", "O 144 (InGaZn2) 3.00 1.83 2.43 2.33 2.52 0.77", "O 107 (In2GaZn) 3.28 4.50 3.73 3.48 3.91 0.18", "In 2 (5 O) 3.31 132 -168 -168 -177 0.72", "O 113 (Ga2) 3.32 5.01 5.05 4.71 5.23 0.90", "In 10 (5 O) 3.36 287 361 357 378 0.39", "O 129 (In3Zn) 3.47 -2.26 -1.82 -1.59 -2.02 0.70", "O 104 (InGaZn2, was InZn3) 3.56 -1.98 -3.31 -3.20 -3.50 0.99", "Ga 42 (4 O) 3.61 -24.4 -24.1 -24.0 -25.3 0.37", "O 142 (In2Zn2) 3.62 1.27 0.99 0.95 0.95 0.73", "Zn 50 (4 O) 3.65 22.7 -15.0 -15.2 -15.6 0.14", "O 98 (InGaZn) 3.68 5.69 -4.82 -4.47 -5.08 0.96", "O 119 (In2Ga) 3.69 4.62 5.66 5.31 5.85 0.14", "O 86 (Ga3) 3.96 5.46 5.35 4.96 5.55 0.16"]}, "run_times": ["r²SCAN ground state, with core levels and field gradients, in VASP, 2 runs (168 to 169 atoms): 681 to 887 s each on 16 vCPUs (AMD EPYC, Intel Xeon).", "LAK ground state, with core levels and field gradients, in VASP (169 atoms): 736 s on 16 vCPUs (Intel Xeon).", "HSE06 ground state, with core levels and field gradients, in VASP (169 atoms): 4,094 s on 16 vCPUs (AMD EPYC)."]}